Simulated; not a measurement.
{"formula": "Ta7Nb", "space_group": "I4/mmm", "property": "Bader charges", "method": {"name": "r²SCAN, with Bader's analysis of the density", "program": "our DFT code", "known_error": "In our tests on over 100 crystals, our DFT code's and VASP's mean charges of an element differed by 0.01 e in the median, and by about 0.3 e at most, in perchlorates, where our DFT code's match a calculation with all the electrons."}, "notes": ["Sites are numbered by element in the order of the structure's list, and are given only where an element's atoms differ by 0.05 e or more.", "A Bader charge is not an oxidation state: in a salt it's usually smaller, and in an alloy it also counts how the atoms share the space.", "Our own script averages the atoms' charges, and gives any maximum of the density on a bond between two like atoms of a non-metal or metalloid to those atoms.", "Electrons between the atoms, as in an electride, count as an atom's unless the density has a maximum there.", "The values leave out spin–orbit coupling."], "values": {"mean_charges_e": {"Ta": -0.03, "Nb": 0.18}, "charges_of_unlike_sites_e": {"Ta1": -0.07, "Ta2": -0.01, "Ta3": -0.02}, "mean_basin_volumes_Å3": {"Ta": 18.2, "Nb": 16.9}}, "structure": {"cell": {"a": 4.674, "c": 13.217}, "sites": [["Ta", "2a", 0, 0, 0], ["Ta", "4e", 0, 0, 0.2485], ["Ta", "8g", 0, 0.5, 0.1247], ["Nb", "2b", 0, 0, 0.5]], "relaxed_in": "r²SCAN", "starting_structure": "a calculated one from the Alexandria database"}, "ground_state": {"method": "r²SCAN", "program": "our DFT code", "energy_above_hull_meV_per_atom": 9, "magnetic_order": "none"}, "run_times": {"this_property": ["Our DFT code, r²SCAN single point with Bader charges (8 atoms, 800 k-points): 53 s on 4 vCPUs (AMD EPYC)."]}}